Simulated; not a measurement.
{"formula": "Bi2NiHfO6", "space_group": "P2_1/c", "property": "magnetic ground state among collinear orders", "method": {"name": "r²SCAN+U (U = 2.4 eV on Ni)", "program": "dft", "known_error": "On oxides and halides with a U in our tests, it told rightly whether a magnet has a net moment or is an antiferromagnet in 158 of 184, missed measured ordered moments by 0.3 μB on average, and gave an order to 10 of 11 that really have none. Its competing phases and elements may have used any of our builds. Put on one zero, their energies agreed within 0.13 meV per atom in nine of ten, but about one magnetic run in fifty ended in another state."}, "notes": ["The moments are spins alone, and a site's is that within a sphere whose radius is about 0.4 of its atom's shortest bond.", "A label such as O1 counts that element's sites, in the structure's order.", "The values with spin–orbit coupling rest on a further run, with no atom moved and the spins started along c. All the others leave it out.", "In our tests on oxides of divalent Mn or Ni, the gap in r²SCAN with a U was mostly too narrow, by up to 1.8 eV.", "With spin–orbit coupling a gap in r²SCAN+U is usually too narrow, so it needn't be nearer the real one than the gap without."], "caution": "Some of these results are doubtful; see the notes after them.", "structure": {"cell": {"a": 5.515, "b": 5.839, "c": 9.637, "beta": 124.35}, "sites": [["Bi", "4e", 0.2409, 0.0439, 0.7513], ["Ni", "2a", 0, 0, 0], ["Hf", "2d", 0.5, 0, 0.5], ["O", "4e", 0.1344, 0.1881, 0.4481], ["O", "4e", 0.2666, 0.6948, 0.4471], ["O", "4e", 0.3629, 0.0338, 0.2497]], "relaxed_in": "r²SCAN+U (U = 2.4 eV on Ni)", "starting_structure": "a calculated one from the Alexandria database"}, "values": {"magnetic_order": "antiferromagnetic", "kind_of_order_is_decided_in_this_method": true, "net_moment_μB_per_formula_unit": 0.0, "site_moments_μB": {"Ni": [1.72, -1.72], "O1": [0.03, -0.03], "O2": [0.04, -0.04], "O3": [0.03, -0.03]}, "with_spin_orbit": {"sizes_of_spin_moments_μB": {"Ni": 1.72}}, "without_it_on_the_same_k_points": {"sizes_of_spin_moments_μB": {"Ni": 1.72}}, "list_of_orders": [{"order": "the ground state's order (spins opposed in all of the Ni–Ni pairs at 5.51 Å, all at 5.63 Å, none at 5.67 Å and none at 5.84 Å)", "energy_meV_per_magnetic_atom": -2.2}, {"order": "spins opposed in all of the Ni–Ni pairs at 5.51 Å, none at 5.63 Å, all at 5.67 Å and none at 5.84 Å", "energy_meV_per_magnetic_atom": -2.1}, {"order": "spins opposed in all of the Ni–Ni pairs at 5.51 Å, half at 5.63 Å, half at 5.67 Å and none at 5.84 Å", "energy_meV_per_magnetic_atom": -1.4}, {"order": "spins opposed in none of the Ni–Ni pairs at 5.51 Å, half at 5.63 Å, half at 5.67 Å and all at 5.84 Å", "energy_meV_per_magnetic_atom": -1.3}, {"order": "parallel spins", "energy_meV_per_magnetic_atom": 0}]}, "ground_state": {"method": "r²SCAN+U", "program": "dft", "energy_above_hull_meV_per_atom": 67}, "notes_on_the_results": {"notes": ["By their coarse meshes of k-points, the list's energies can be several meV off.", "Spins are opposed in all of the Ni–Ni pairs at 5.51 Å and in all at 5.63 Å. The spins form alternating (1 0 −2) layers, 4.5 Å apart.", "This is the lowest state found from nine collinear starts. The list's distances and energies, per Ni, are from rougher runs with fewer k-points, on the structure relaxed from parallel spins. With the full k-points, and relaxed only where that promised a gain, this state lies 2.2 meV per Ni below parallel spins. Relaxing this order promised next to no gain, so its structure is the one to which the parallel start relaxed. The list leaves out further states, from −0.5 up.", "The ground state's band edges weren't searched for again with spin–orbit coupling, so its gap with that may be too wide."]}}